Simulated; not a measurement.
{"formula": "Y5Co2Cu", "space_group": "I4/mcm", "property": "magnetic ground state among collinear orders", "method": {"name": "r²SCAN", "program": "dft", "known_error": "On metals of V to Ni other than oxides and halides in our tests, it told rightly whether a magnet has a net moment or is an antiferromagnet in 82 of 96, made strong magnets' net moments 14% too large on average, and gave moments to 13 of 22 that have no magnetic order. Its competing phases and elements may have used any of our builds. Put on one zero, their energies agreed within 0.13 meV per atom in nine of ten, but about one magnetic run in fifty ended in another state."}, "notes": ["The moments are spins alone, and a site's is that within a sphere whose radius is about 0.4 of its atom's shortest bond.", "A label such as Y2 counts that element's sites, in the structure's order.", "r²SCAN puts the magnetic metals Cr, Fe and Co too low in energy beside many of their compounds, so one that has been made can seem unstable, most of all where that element is among its competing phases.", "Plain r²SCAN's moments in the antiferromagnetic metals that we tested were about right where the measured ones are large, but 1 to 2 μB too high where those are about 2 μB or less. Plain r²SCAN also gives moments, small or large, to many metals that have no magnetic order."], "caution": "Some of these results are doubtful; see the notes after them.", "values": {"magnetic_order": "antiferromagnetic", "kind_of_order_is_decided_in_this_method": true, "net_moment_μB_per_formula_unit": 0.0, "site_moments_μB": {"Y2": [0.1, -0.1, 0.02, -0.02], "Co": [1.25, -1.25, 1.21, -1.21]}, "list_of_orders": [{"order": "the ground state's order (spins opposed in half of the Co–Co pairs at 4.19 Å and all at 7.22 Å)", "energy_meV_per_magnetic_atom": -32}, {"order": "spins opposed in half of the Co–Co pairs at 4.19 Å and none at 7.22 Å", "energy_meV_per_magnetic_atom": -19.9}, {"order": "spins opposed in none of the Co–Co pairs at 4.19 Å and all at 7.22 Å", "energy_meV_per_magnetic_atom": -7.8}, {"order": "spins opposed in all of the Co–Co pairs at 4.19 Å and none at 7.22 Å", "energy_meV_per_magnetic_atom": -1.4}, {"order": "parallel spins on Co", "energy_meV_per_magnetic_atom": 0}]}, "structure": {"cell": {"a": 7.291, "c": 14.166}, "sites": [["Y", "4c", 0, 0, 0], ["Y", "16l", 0.1736, 0.6736, 0.1411], ["Co", "8h", 0.3922, 0.8922, 0], ["Cu", "4a", 0, 0, 0.25]], "relaxed_in": "r²SCAN", "starting_structure": "a calculated one from the Alexandria database"}, "ground_state": {"method": "r²SCAN", "program": "dft", "energy_above_hull_meV_per_atom": 54}, "notes_on_the_results": {"notes": ["By their coarse meshes of k-points, the list's energies can be several meV off.", "Spins are parallel out to 2.22 Å, and opposed in half of the Co–Co pairs at 4.19 Å and in all at 5.93 Å. The spins form alternating (110) layers, 1.1 to 2.9 Å apart.", "This is the lowest state found from ten collinear starts. The list's distances and energies, per Co, are from rougher runs with fewer k-points, on the structure relaxed from parallel spins. With the two compared states relaxed and with the full k-points, this state lies 35 meV per Co below the state whose large Co spins are parallel. The list leaves out further states, from +0.5 up.", "In its magnetic order, a distortion strains the crystal by up to 0.4%, which is averaged out in the structure that is given."]}}